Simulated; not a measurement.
{"formula": "AgMgCo2F8", "space_group": "Amm2", "property": "orbital make-up of the electronic states", "method": {"name": "r²SCAN+U (U = 2.3 eV on Co), with Löwdin's projections of the states", "program": "our DFT code", "known_error": "In our tests on eleven compounds of Cr to Ni, VASP's U, which acts on other orbitals than our DFT code's, gave the d states 1 to 9 points more of the valence edge, in one made the lowest empty state another band's, and moved the d states' centre up by up to 0.4 eV and the anion's p down by up to 0.6 in the five where those were compared, while another choice of orbitals often changes a share by 10 to 60% of itself."}, "notes": ["Our DFT code projects the states on free atoms' orbitals, made orthogonal by Löwdin's method, and our own script averages over energy, so counts and shares are approximate.", "A shell's centre is the mean energy of the middle 80% of its filled states, over all its element's atoms, and its marks are the means around their 10% and 90% points. Its count includes its share of the bonds, so a formally empty shell has one too.", "What a shell has below the lowest energy that is counted, as in the 2s bands of N, O and F, is left out, so its count can be short.", "Energies are from the valence-band top, and states are counted down to −12 eV. A shell may have gaps between its marks, so its centre is a mean and needn't be a level. Weight in a distant band can pull a mark far out, and the centre too.", "The U lowers the filled states of the shell that it acts on and raises the empty ones, so these figures depend on its size.", "The shares of the highest filled and the lowest empty state are means over any states that are degenerate with them. Those within 0.3 eV can differ, since a flatter band nearby can outweigh that state.", "The rest of the states lies in shells that aren't named, such as most elements' outer s, or in no orbital, as between the atoms. Most metals' empty p shells aren't projected on, so their neighbours' counts and shares take in part of that weight.", "The remaining notes are on the crystal's structure and ground state.", "r²SCAN+U can choose the wrong magnetic order, or give one to a crystal that really has none.", "With a U, an order of the d orbitals can distort a crystal far more than it really does."], "caution": "The crystal's structure or ground state is in some doubt; see the notes after the results.", "structure": {"cell": {"a": 6.513, "b": 6.692, "c": 6.7}, "sites": [["Ag", "2a", 0, 0, 0], ["Mg", "2b", 0.5, 0, 0.0021], ["Co", "4c", 0.2604, 0, 0.5017], ["F", "4c", 0.2803, 0, 0.2069], ["F", "4c", 0.2802, 0, 0.7969], ["F", "4d", 0, 0.1843, 0.5061], ["F", "4e", 0.5, 0.201, 0.5]], "relaxed_in": "r²SCAN+U (U = 2.3 eV on Co)", "starting_structure": "a calculated one from the Alexandria database"}, "values": {"filled_shells": {"Ag 4d": {"electrons_per_atom": 9.4, "centre_eV": -2.36, "lower_mark_eV": -5.0, "upper_mark_eV": -0.6}, "Co 3d": {"electrons_per_atom": 7.1, "centre_eV": -2.53, "lower_mark_eV": -5.6, "upper_mark_eV": -0.3}, "F 2p": {"electrons_per_atom": 5.7, "centre_eV": -3.86, "lower_mark_eV": -5.7, "upper_mark_eV": -1.8}}, "shares_within_0.3_eV_of_the_valence_band_top_percent": {"Co 3d": 66, "F 2p": 20, "Ag 4d": 14, "the rest": 1}, "shares_within_0.3_eV_of_the_conduction_band_bottom_percent": {"Ag 4d": 51, "F 2p": 29, "Co 3d": 17, "the rest": 2}, "shares_of_the_highest_filled_state_percent": {"Co 3d": 74, "F 2p": 20, "Ag 4d": 6, "the rest": 1}, "shares_of_the_lowest_empty_state_percent": {"Ag 4d": 45, "Co 3d": 28, "F 2p": 24, "the rest": 3}}, "ground_state": {"method": "r²SCAN+U", "program": "our DFT code", "energy_above_hull_meV_per_atom": 43, "magnetic_order": "antiferromagnetic"}, "notes_on_the_results": {"notes": ["The remaining notes are on the crystal's structure and ground state.", "The crystal's structure is within 0.1 Å of space group Cmmm.", "The crystal's relaxation began in space group Cmmm with 12 atoms in the primitive cell, and didn't keep that symmetry.", "The electrons with a U may settle in several states, and this is the lowest that a search found in this cell.", "The crystal has moments on Ag, which has no U, and in our tests on such compounds the gap in r²SCAN+U was typically a third of HSE06's."]}, "run_times": {"this_property": ["Our DFT code, r²SCAN+U single point with density of states (24 atoms, 5×5×5 k-mesh, 10×10×10 k-mesh for the density of states, spin-polarised): 99 s on 16 vCPUs (AMD EPYC)."]}}